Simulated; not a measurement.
{"formula": "Bi3TeSe2", "space_group": "P-3m1", "property": "electric field gradients and quadrupole couplings", "method": {"name": "r²SCAN+rVV10", "program": "dft", "known_error": "In our tests on 74 crystals, 83 quadrupole couplings of various elements lay typically 10% from the measured ones, and within 25% four times in five, though small ones can be far off."}, "notes": ["The gradients are for atoms at rest. Vzz is the tensor's principal value of largest size. A coupling is the size of eQVzz/h, for the isotope's tabulated quadrupole moment Q (Stone, IAEA, INDC(NDS)-0833, 2021, and for Bi arXiv:2503.19488). A site's number counts its element's sites in the structure's order. The gradients are calculated with harder PAW data than usual, which can change the gradients at elements other than Bi by about a tenth.", "Spin–orbit coupling is left out, which can move the gradients at and beside Bi and Te. In our tests it moved some heavy elements' by next to nothing, and Bi's in Bi₂Se₃ by over half."], "caution": "Some of these results are doubtful; see the notes after them.", "structure": {"cell": {"a": 4.277, "c": 24.01}, "sites": [["Bi", "2c", 0, 0, 0.1172], ["Bi", "2d", "1/3", "2/3", 0.2721], ["Bi", "2d", "1/3", "2/3", 0.5357], ["Te", "2c", 0, 0, 0.3465], ["Se", "2d", "1/3", "2/3", 0.056], ["Se", "2d", "1/3", "2/3", 0.8044]], "relaxed_in": "r²SCAN+rVV10", "starting_structure": "a calculated one from the Open Quantum Materials Database"}, "values": {"sites": {"Bi1": {"Vzz_1e21_V_per_m2": -2.52, "asymmetry": 0.0, "Vzz_axis": "along c", "isotope": "209Bi", "quadrupole_coupling_size_MHz": 25.7, "highest_NQR_line_MHz": 4.29}, "Bi2": {"Vzz_1e21_V_per_m2": 2.11, "asymmetry": 0.0, "Vzz_axis": "along c", "isotope": "209Bi", "quadrupole_coupling_size_MHz": 21.6, "highest_NQR_line_MHz": 3.6}, "Bi3": {"Vzz_1e21_V_per_m2": 3.19, "asymmetry": 0.0, "Vzz_axis": "along c", "isotope": "209Bi", "quadrupole_coupling_size_MHz": 32.5, "highest_NQR_line_MHz": 5.42}, "Te": {"Vzz_1e21_V_per_m2": 2.84, "asymmetry": 0.0}, "Se1": {"Vzz_1e21_V_per_m2": -7.78, "asymmetry": 0.0}, "Se2": {"Vzz_1e21_V_per_m2": 3.27, "asymmetry": 0.0}}}, "ground_state": {"method": "r²SCAN+rVV10", "program": "dft", "energy_above_hull_meV_per_atom": 9, "magnetic_order": "none"}, "notes_on_the_results": {"notes": ["At Bi1, a coarser mesh of k-points changes the gradient by 13%.", "At Bi2, a coarser mesh of k-points changes the gradient by 18%.", "At Bi3, a coarser mesh of k-points changes the gradient by 16%.", "By Löwdin's projections, Bi1's p orbital along the axis of Vzz holds 0.79 electrons, and the two across it 0.78 each on average; Bi2's p orbital along the axis of Vzz holds 0.84 electrons, and the two across it 0.85 each on average; Bi3's p orbital along the axis of Vzz holds 1.05 electrons, and the two across it 1.02 each on average. These counts move charge from anions to cations, so they compare only between sites with like neighbours, and to about 0.03 electron. In our tests an imbalance of under 0.2 electron followed the gradient poorly.", "At Te, Se1 and Se2, a coarser mesh of k-points may change the gradient by up to a quarter, or by 0.04 × 10²¹ V/m² where it is small.", "The remaining notes are on the crystal's structure and ground state.", "Another structure of this formula, one from OQMD in space group P-3m1 too but with its atoms arranged differently, lies 7 meV per atom below the crystal.", "The ground state's bands, in r²SCAN+rVV10, touch or overlap only slightly, and that functional can close a real gap."]}, "run_times": {"this_property": ["r²SCAN+rVV10 single point with electric field gradients, 2 runs (12 atoms, 800 eV cutoff): 45 s (288 k-points) and 64 s (576 k-points) on 16 vCPUs (AMD EPYC).", "r²SCAN+rVV10 single point (12 atoms, 288 k-points): 20 s on 16 vCPUs (AMD EPYC).", "Together these used 34 vCPU-minutes."]}}